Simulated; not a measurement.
{"formula": "Zr5Ga2C3", "space_group": "R-3m", "property": "optical response and colour of a metal", "method": {"name": "r²SCAN", "program": "dft", "known_error": "In our tests on 21 metals, its reflectance near 633 nm missed the measured one by 4 percentage points in the median, but by 19 to 28 in copper, TiN and AuAl₂, and in an earlier test by 38 in VN."}, "notes": ["The spectrum is that of independent particles, without local fields or spin–orbit coupling. The free electrons' damping isn't calculated, but taken as 0.1 eV. The transitions between bands are smeared by 0.1 eV, and their lifetimes, which would smooth peaks and dips, are left out.", "A reflectance is a flat surface's at normal incidence, and the colour is that of its mirror reflection in daylight. They and ε are means over polarisations. The film is free-standing and has that mean ε, and the sunlight is AM1.5G. The sphere is far smaller than the wavelength, and a value for a range is a mean over photon energy.", "The lowest plasmon is taken as the first energy at which ε₁ rises through zero with an ε₂ under 2, or under 5 if that zero is sharp. The strongest peak of energy loss can lie far higher. Over 8 eV ε₁ often grazes zero, so the plasmon can be many eV wide, and another zero could have counted. Its energy hasn't been tested against measurement."], "values": {"unscreened_plasma_energy_of_free_electrons_eV": 3.73, "least_unscreened_plasma_energy_over_polarisations_eV": 1.7, "polarisation_of_plasmon_and_onset": "across c", "lowest_plasmon_eV": 17.3, "interband_onset_eV": null, "reflectance_percent": {"450 nm": 45, "550 nm": 47, "633 nm": 50, "650 nm": 50}, "permittivity_at_633_nm": {"ε1": 3.8, "ε2": 19}, "interband_ε2": {"0.5 eV": 31, "0.75 eV": 26, "1 eV": 20, "1.25 eV": 17, "1.5 eV": 20, "2 eV": 18, "3 eV": 13, "5 eV": 10}, "colour_CIELAB": {"L*": 74, "a*": 2, "b*": 2, "C*": 3}, "sunlight_absorbed_by_an_opaque_piece_percent": 49, "daylight_through_a_10_nm_film_percent": 28, "width_of_hyperbolic_range_eV": 0.0, "absorption_of_a_small_sphere_in_water_um2_per_um3": {"400 to 700 nm": 15, "700 to 1350 nm": 6.1}, "mean_interband_ε2_from_800_to_2500_nm": 22}, "structure": {"cell": {"a": 3.34, "c": 50.445}, "sites": [["Zr", "3a", 0, 0, 0], ["Zr", "6c", 0, 0, 0.1918], ["Zr", "6c", 0, 0, 0.2819], ["Ga", "6c", 0, 0, 0.0967], ["C", "3b", 0, 0, 0.5], ["C", "6c", 0, 0, 0.3614]], "relaxed_in": "r²SCAN", "starting_structure": "a calculated one, made by putting other elements into a structure from the Materials Project or the Crystallography Open Database and relaxing it with the learned potential PET-OMat"}, "ground_state": {"method": "r²SCAN", "program": "dft", "energy_above_hull_meV_per_atom": 16, "magnetic_order": "none"}, "notes_on_the_results": {"notes": ["The free electrons' plasma energy is 3.73 eV (4.4 across c and 1.7 along c). The plasmon is given for light polarised across c, where the crystal conducts best. That polarisation's ε₁ first rises through zero at 1.31 eV, but with an ε₂ of 17 that is too damped to count as a plasmon. The lowest zero that is sharp, or has little loss, is the plasmon at 17.30 eV.", "For light polarised across c, the ε₂ of the transitions between bands is already over 1 at 0.3 eV, the lowest energy that is looked at, so no onset is given. A clear window, in which it stays under 1 just above the plasmon, is looked for only where the plasmon lies under 5 eV.", "The absorption of a small sphere of it in water has no strong, clear peak between 0.5 and 5 eV, but rises to 44 μm² per μm³ by 5 eV. The sphere's plasmon needs ε₁ near −3.5 and a small ε₂.", "From 0.3 eV, the lowest energy that is looked at, to 1.31 eV, ε₁ is negative for one polarisation and positive for another, and that is the widest of several such stretches. But to count as hyperbolic it has to be larger in size than ε₂ in both, and no such range is 0.05 eV wide. Within that stretch it comes nearest at 0.85 eV, where ε is −13 + 24i across c and 13 + 23i along c."]}, "run_times": {"this_property": ["r²SCAN single point with independent-particle optics (10 atoms, 400 k-points, 74 empty bands): 10 min on 4 vCPUs (AMD EPYC)."]}}